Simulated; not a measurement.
{"formula": "CuAuCl4", "space_group": "C2/c", "property": "relaxed structure and formation energy", "method": {"name": "r²SCAN+rVV10", "program": "dft"}, "notes": ["DFT took every step of the relaxation. No distortion of lower symmetry was looked for, except any that an order of spins or orbitals brings, so the crystal may be unstable against one.", "The values with spin–orbit coupling rest on a further run, with no atom moved. All the others leave it out.", "The hull is built from a list of measured and predicted phases of these elements, in the same method. Most of those were relaxed by a learned potential and then loosely by DFT, which in a few left the potential's cell as it was.", "In our tests the cohesive energies of 22 transition metals missed by 0.4 eV per atom on average, and a compound carries its elements' errors in proportion.", "A label such as Cl1 counts that element's sites, in the structure's order.", "The formation energy is relative to fcc Cu, fcc Au and Cl₂ molecules.", "r²SCAN binds monovalent Cu in halides too weakly against divalent Cu and the metal, by 0.3 to 0.5 eV for each Cu atom in our tests against measurement. So it makes the real CuCl, CuBr and CuI unstable, and halides with less Cu too stable.", "r²SCAN+rVV10 puts Cu's and Ag's filled d levels too high, so such a compound's gap is typically 1 to 2 eV too narrow, and can close."], "caution": "Some of these results are doubtful; see the notes after them.", "values": {"formation_energy_eV_per_atom": -0.576, "energy_above_hull_meV_per_atom": 37, "cohesive_energy_eV_per_atom": 2.77, "band_gap_eV": 0.65, "gap_is_direct": false, "least_direct_gap_eV": 0.68, "density_g_per_cm3": 4.44, "volume_Å3_per_atom": 25.1, "magnetic_order": "none", "formation_energy_with_spin_orbit_eV_per_atom": -0.582, "band_gap_with_spin_orbit_eV": 0.68, "least_direct_gap_with_spin_orbit_eV": 0.71, "dimensions_of_bonding": 3, "is_polar": false, "nearest_neighbours_Å": {"Cu–Cl": 2.26, "Au–Cl": 2.33}, "neighbours": {"Cu": "4 Cl at 2.26 Å [CuCl₄ tetrahedron, angles 101 to 115°]", "Au": "4 Cl (2 at 2.33 and 2 at 2.34 Å) [AuCl₄ square]", "Cl1": "1 Cu at 2.26 Å and 1 Au at 2.33 Å (Cu–Cl–Au 106°)", "Cl2": "1 Cu at 2.26 Å and 1 Au at 2.34 Å (Cu–Cl–Au 113°)"}, "shortest_distances_of_other_pairs_Å": {"Cu–Au": 3.68}, "lowest_mixture_of_other_formulas": [{"formula": "AuCl2", "space_group": "P-1", "share_of_atoms": 0.5, "formation_energy_eV_per_atom": -0.421, "structure_is_from": "the Materials Project"}, {"formula": "CuCl2", "space_group": "C2/m", "share_of_atoms": 0.5, "formation_energy_eV_per_atom": -0.804, "structure_is_from": "the Materials Project"}], "energy_above_that_mixture_meV_per_atom": 37, "lower_form_from_a_second_start": {"space_group": "C2/c", "cell": {"a": 10.476, "b": 8.314, "c": 7.199, "beta": 118.44}, "sites": [["Cu", "4e", 0, 0.1264, 0.25], ["Au", "4c", 0.25, 0.25, 0], ["Cl", "8f", 0.0342, 0.2853, 0.017], ["Cl", "8f", 0.2189, -0.0297, 0.9728]]}}, "structure": {"cell": {"a": 9.544, "b": 6.706, "c": 9.416, "beta": 91.4}, "sites": [["Cu", "4e", 0, 0.0378, 0.25], ["Au", "4c", 0.25, 0.25, 0], ["Cl", "8f", 0.0156, 0.2518, 0.0653], ["Cl", "8f", 0.1832, 0.1764, 0.7651]], "relaxed_in": "r²SCAN+rVV10", "before_relaxation": {"source": "a calculated one from the Alexandria database", "space_group": "C2/c", "cell": {"a": 10.19, "b": 7.356, "c": 9.704, "beta": 93.99}, "sites": [["Cu", "4e", 0, 0.0615, 0.25], ["Au", "4c", 0.25, 0.25, 0], ["Cl", "8f", 0.0315, 0.2461, 0.0668], ["Cl", "8f", 0.182, 0.1199, 0.7833]]}}, "notes_on_the_results": {"notes": ["With a gap as narrow as this crystal's, r²SCAN+rVV10 can put the wrong valley lowest, as it does in Ge.", "The crystal's relaxation moved far from the starting structure.", "Through its 4 Cl, Cu shares corners with 4 Au. Through its 4 Cl, Au shares corners with 4 Cu.", "Started from a learned potential's guess instead, DFT relaxes the crystal into another form, with space group C2/c and 22.97 Å³ per atom, which is 20 meV per atom lower.", "Neighbours in that form: Cu has 4 Cl (2 at 2.23 and 2 at 2.29 Å) [CuCl₄, with angles of 98, 106, 110 and 138°]. Au has 4 Cl at 2.34 Å [AuCl₄ square]. Cl1 has 1 Cu at 2.29 Å and 1 Au at 2.34 Å (Cu–Cl–Au 117°). Cl2 has 1 Cu at 2.23 Å and 1 Au at 2.34 Å (Cu–Cl–Au 118°). The shortest Cu–Au distance is 3.92 Å.", "The other values and the later notes are of the crystal, and not of that form.", "Another structure of this formula, one from Alexandria in space group C2/c too but with its atoms arranged differently, lies 20 meV per atom below the crystal. That structure has a formation energy of −0.595 eV per atom and 23.0 Å³ per atom, and is listed with 12 atoms in its primitive cell. On its own mesh of k-points, that structure's gap is 0.3 eV in r²SCAN+rVV10 (a full calculation, which looks between those k-points, may find it up to 1 eV narrower, or closed).", "No lower state came from starting with parallel or opposed spins.", "The band gap is indirect, from the zone-boundary point k = (1, 0, 0) to a point near k = (0.83, 0, −0.44). The least direct gap lies at a point near k = (0.88, 0, −0.5). Here k is in the reciprocal axes of the conventional cell."], "on_the_method": {"known_error": "On compounds with a large volume per atom in our tests, it missed measured formation enthalpies by 0.06 eV per atom and volumes by 1.7% on average. Its competing phases and elements may have used any of our builds. Put on one zero, their energies agreed within 0.13 meV per atom in nine of ten, but about one magnetic run in fifty ended in another state."}}, "run_times": {"relaxation_and_ground_state": ["The learned potential PET-MAD, first guess at the structure, which DFT may not use (12 atoms): 16 s on 4 vCPUs (Intel Xeon).", "r²SCAN+rVV10 single point, 8 runs (12 atoms): from 7 s (48 k-points, light settings) to 26 s (30 k-points, spin-polarised) on 4 vCPUs (Intel Xeon), summing to 2.0 min.", "r²SCAN+rVV10 single point, 4 runs (12 atoms): from 4 s to 11 s (both of those: 128 k-points) on 16 vCPUs, summing to 25 s.", "r²SCAN+rVV10 relaxation, 5 runs (12 atoms): from 7 s (32 k-points, 2 steps) to 48 s (30 k-points, 7 steps) on 16 vCPUs (Intel Xeon), summing to 1.8 min.", "r²SCAN+rVV10 single point with band energies, 2 runs (12 atoms, 96 k-points): 5 s (bands at 18 k-points) and 11 s (bands at 133 k-points) on 16 vCPUs (AMD EPYC).", "r²SCAN+rVV10+SOC single point with band energies (12 atoms, 48 k-points, bands at 14 k-points): 13 s on 16 vCPUs (Intel Xeon).", "Together these used 52 vCPU-minutes."]}}